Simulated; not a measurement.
{"formula": "CrFe2PtN", "space_group": "P4/mmm", "property": "orbital make-up of the electronic states", "method": {"name": "r²SCAN, with Löwdin's projections of the states", "program": "our DFT code", "known_error": "In our tests on 61 crystals, our DFT code and VASP agreed within 0.05 eV on a centre and 1 point on a share nine times in ten, but another choice of orbitals often changes a share by 10 to 60% of itself, and typically moves a centre by 0.1 eV, or by 0.3 for an early metal's d and 0.7 for a metal's p."}, "notes": ["Our DFT code projects the states on free atoms' orbitals, made orthogonal by Löwdin's method, and our own script averages over energy, so counts and shares are approximate.", "A shell's centre is the mean energy of the middle 80% of its filled states, over all its element's atoms, and its marks are the means around their 10% and 90% points. Its count includes its share of the bonds, so a formally empty shell has one too.", "What a shell has below the lowest energy that is counted, as in the 2s bands of N, O and F, is left out, so its count can be short.", "Energies are from the Fermi level, and states are counted down to −12 eV. A shell may have gaps between its marks, so its centre is a mean and needn't be a level. Weight in a distant band can pull a mark far out, and the centre too.", "Densities of states are of both spins, and are converged to about 5%, except beside narrow peaks and in dips. Those at the Fermi level are averaged over about 0.1 eV, so beside a steep edge they take in its tail.", "The rest of the states lies in shells that aren't named, such as most elements' outer s, or in no orbital, as between the atoms. Most metals' empty p shells aren't projected on, so their neighbours' counts and shares take in part of that weight.", "These states are calculated without spin–orbit coupling, which would split Pt 5d.", "The remaining notes are on the crystal's structure and ground state.", "r²SCAN can give a metal moments that are too large, or that the real one lacks, and can choose the wrong order."], "structure": {"cell": {"a": 3.88, "c": 3.931}, "sites": [["Cr", "1a", 0, 0, 0], ["Fe", "2e", 0, 0.5, 0.5], ["Pt", "1c", 0.5, 0.5, 0], ["N", "1b", 0, 0, 0.5]], "relaxed_in": "r²SCAN", "starting_structure": "a calculated one from the Alexandria database"}, "values": {"filled_shells": {"Cr 3d": {"electrons_per_atom": 4.8, "centre_eV": -2.74, "lower_mark_eV": -6.1, "upper_mark_eV": -0.8}, "Fe 3d": {"electrons_per_atom": 6.5, "centre_eV": -3.58, "lower_mark_eV": -6.2, "upper_mark_eV": -1.0}, "Pt 5d": {"electrons_per_atom": 9.1, "centre_eV": -3.76, "lower_mark_eV": -5.4, "upper_mark_eV": -1.8}, "N 2p": {"electrons_per_atom": 4.3, "centre_eV": -6.39, "lower_mark_eV": -8.2, "upper_mark_eV": -2.5}}, "states_at_the_fermi_level_per_eV_per_atom": 0.47, "mean_states_per_eV_per_atom_in_ranges_from_the_fermi_level": {"−1.5 to 0 eV": 0.61, "−0.3 to 0 eV": 0.51, "0 to 0.3 eV": 0.7, "0 to 1.5 eV": 0.97}, "shares_at_the_fermi_level_percent": {"Fe 3d": 61, "Cr 3d": 18, "Pt 5d": 9, "N 2p": 3, "the rest": 9}, "states_at_the_fermi_level_per_eV_per_atom_of_its_element": {"Cr 3d": 0.43, "Fe 3d": 0.73, "Pt 5d": 0.21, "N 2p": 0.062}}, "ground_state": {"method": "r²SCAN", "program": "our DFT code", "energy_above_hull_meV_per_atom": 180, "magnetic_order": "ferrimagnetic"}, "notes_on_the_results": {"notes": ["Within 1.5 eV of the Fermi level the density of states, per eV and atom and averaged over about 0.1 eV, is highest (1.49) at +1.00 eV. It stays above half of that from +0.18 to +1.28 eV. Within 1.5 eV of the Fermi level it is lowest (0.42) at −0.75 eV."]}, "run_times": {"this_property": ["Our DFT code, r²SCAN single point with density of states (5 atoms, 9×9×9 k-mesh, 17×17×17 k-mesh for the density of states, spin-polarised): 32 s on 16 vCPUs (Intel Xeon)."]}}